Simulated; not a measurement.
{"series": "AlN with 12 Mg on cation sites and 6 Ta on cation sites, in a cell of 48 formula units, as a film", "what_changes": "the strain", "about": "These values are gathered from the members' own records, and the series may have further members that aren't given here. A pair of members is compared in the methods that have both. The methods disagree on it if two put it in opposite orders, each by more than any stated margin, and it's otherwise too close to tell if one is within that margin. Signs are counted likewise. A percentage is null where the mean size is within the margin. Agreement between methods doesn't show that they're right.", "quantities": [{"quantity": "the wurtzite phase's gap, in eV", "methods_and_checks": ["DFT, from structures that the learned potential PET-MAD proposed. Each semilocal functional has its own relaxations, and any other method is a single point on those of r²SCAN+rVV10. A film is a bulk cell, strained from its own composition's stress-free wurtzite phase. The gap counts a defect's level. The nearest checks against measurements follow. The HSE06 gap, against AlScN, AlBN, AlYN and ZnMgO films: 12% off on 13 values (mark 10%); the changes are 39% off; 7 of 8 go the right way. This missed our marks."], "members": [{"member": "-3%", "r²SCAN+rVV10": 1.71, "r²SCAN": 1.71, "PBEsol": 1.43, "LDA": 1.41, "HSE06": 2.55}, {"member": "-2%", "r²SCAN+rVV10": 1.81, "r²SCAN": 1.81, "PBEsol": 1.52, "LDA": 1.5, "HSE06": 2.65}, {"member": "-1%", "r²SCAN+rVV10": 1.86, "r²SCAN": 1.87, "PBEsol": 1.57, "LDA": 1.55, "HSE06": 2.7}, {"member": "0%", "r²SCAN+rVV10": 1.91, "r²SCAN": 1.92, "PBEsol": 1.62, "LDA": 1.59, "HSE06": 2.75}, {"member": "1%", "r²SCAN+rVV10": 1.97, "r²SCAN": 1.98, "PBEsol": 1.67, "LDA": 1.65, "HSE06": 2.8}, {"member": "2%", "r²SCAN+rVV10": 2.02, "r²SCAN": 2.03, "PBEsol": 1.73, "LDA": 1.69, "HSE06": 2.85}, {"member": "3%", "r²SCAN+rVV10": 2.05, "r²SCAN": 2.08, "PBEsol": 1.77, "LDA": 1.72, "HSE06": 2.87}], "agreement": {"margin": 0.03, "all methods": {"on_each_member's_sign": {"agree": 7, "disagree": 0}, "on_each_pair's_order": {"agree": 20, "disagree": 0, "too_close_to_tell": 1}}, "r²SCAN against r²SCAN+rVV10": {"on_each_member's_sign": {"agree": 7, "disagree": 0}, "on_each_pair's_order": {"agree": 20, "disagree": 0, "too_close_to_tell": 1}, "mean_difference": 0.01, "mean_absolute_difference_as_percent_of_the_mean_size": 0.5, "mean_absolute_difference_in_changes_between_members_as_percent_of_their_mean_size": 7.1}, "PBEsol against r²SCAN+rVV10": {"on_each_member's_sign": {"agree": 7, "disagree": 0}, "on_each_pair's_order": {"agree": 20, "disagree": 0, "too_close_to_tell": 1}, "mean_difference": -0.289, "mean_absolute_difference_as_percent_of_the_mean_size": 15.2, "mean_absolute_difference_in_changes_between_members_as_percent_of_their_mean_size": 5.2}, "LDA against r²SCAN+rVV10": {"on_each_member's_sign": {"agree": 7, "disagree": 0}, "on_each_pair's_order": {"agree": 20, "disagree": 0, "too_close_to_tell": 1}, "mean_difference": -0.317, "mean_absolute_difference_as_percent_of_the_mean_size": 16.7, "mean_absolute_difference_in_changes_between_members_as_percent_of_their_mean_size": 9.0}, "HSE06 against r²SCAN+rVV10": {"on_each_member's_sign": {"agree": 7, "disagree": 0}, "on_each_pair's_order": {"agree": 20, "disagree": 0, "too_close_to_tell": 1}, "mean_difference": 0.834, "mean_absolute_difference_as_percent_of_the_mean_size": 43.8, "mean_absolute_difference_in_changes_between_members_as_percent_of_their_mean_size": 5.8}}}, {"quantity": "the barrier to uniform reversal by the layered hexagonal structure, in meV per formula unit", "methods_and_checks": ["DFT, from structures that the learned potential PET-MAD proposed. Each semilocal functional has its own relaxations, and any other method is a single point on those of r²SCAN+rVV10. A film is a bulk cell, strained from its own composition's stress-free wurtzite phase. A barrier is its top over the starting state, so it leaves out the larger climb from any lower structure on the way. Barriers have no measured values. The nearest checks against measurements follow, for r²SCAN+rVV10. The steepest slope of a uniform reversal's energy against its polarisation, in stress-free cells, against alloy films' coercive fields: 4.0 times as large on 9 values (mark 50%). This missed our marks. In clamped AlScN it's 6 times. Films switch by nuclei and moving walls. That slope's relative changes, against those of coercive fields: the changes are 39% off; 12 of 14 go the right way. This met our marks."], "members": [{"member": "-3%", "r²SCAN+rVV10": 456.7, "r²SCAN": 460.8, "PBEsol": 421.8, "LDA": 425.1, "HSE06": 455.4}, {"member": "-2%", "r²SCAN+rVV10": 373.5, "r²SCAN": 379.8, "PBEsol": 339.7, "LDA": 339.4, "HSE06": 373.9}, {"member": "-1%", "r²SCAN+rVV10": 296.5, "r²SCAN": 304.5, "PBEsol": 264.3, "LDA": 261.0, "HSE06": 298.3}, {"member": "0%", "r²SCAN+rVV10": 225.8, "r²SCAN": 235.1, "PBEsol": 195.8, "LDA": 189.9, "HSE06": 228.9}, {"member": "1%", "r²SCAN+rVV10": 161.3, "r²SCAN": 171.5, "PBEsol": 133.8, "LDA": 125.8, "HSE06": 165.4}, {"member": "2%", "r²SCAN+rVV10": 102.7, "r²SCAN": 113.3, "PBEsol": 78.1, "LDA": 68.7, "HSE06": 107.4}, {"member": "3%", "r²SCAN+rVV10": 49.9, "r²SCAN": 60.4, "PBEsol": 29.1, "LDA": 19.2, "HSE06": 55.1}], "agreement": {"margin": 2.0, "all methods": {"on_each_member's_sign": {"agree": 7, "disagree": 0}, "on_each_pair's_order": {"agree": 21, "disagree": 0}}, "r²SCAN against r²SCAN+rVV10": {"on_each_member's_sign": {"agree": 7, "disagree": 0}, "on_each_pair's_order": {"agree": 21, "disagree": 0}, "mean_difference": 8.43, "mean_absolute_difference_as_percent_of_the_mean_size": 3.5, "mean_absolute_difference_in_changes_between_members_as_percent_of_their_mean_size": 1.6}, "PBEsol against r²SCAN+rVV10": {"on_each_member's_sign": {"agree": 7, "disagree": 0}, "on_each_pair's_order": {"agree": 21, "disagree": 0}, "mean_difference": -29.1, "mean_absolute_difference_as_percent_of_the_mean_size": 12.2, "mean_absolute_difference_in_changes_between_members_as_percent_of_their_mean_size": 3.4}, "LDA against r²SCAN+rVV10": {"on_each_member's_sign": {"agree": 7, "disagree": 0}, "on_each_pair's_order": {"agree": 21, "disagree": 0}, "mean_difference": -33.9, "mean_absolute_difference_as_percent_of_the_mean_size": 14.2, "mean_absolute_difference_in_changes_between_members_as_percent_of_their_mean_size": 1.3}, "HSE06 against r²SCAN+rVV10": {"on_each_member's_sign": {"agree": 7, "disagree": 0}, "on_each_pair's_order": {"agree": 21, "disagree": 0}, "mean_difference": 2.57, "mean_absolute_difference_as_percent_of_the_mean_size": 1.2, "mean_absolute_difference_in_changes_between_members_as_percent_of_their_mean_size": 1.6}}}, {"quantity": "the barrier on the lowest free path found, in meV per formula unit", "methods_and_checks": ["DFT, from structures that the learned potential PET-MAD proposed. Each semilocal functional has its own relaxations, and any other method is a single point on those of r²SCAN+rVV10. A film is a bulk cell, strained from its own composition's stress-free wurtzite phase. A barrier is its top over the starting state, so it leaves out the larger climb from any lower structure on the way. On a free path the rows of atoms needn't reverse in step, so its barrier depends on the cell's size. The main method is r²SCAN+rVV10. The other methods have only the saddle that is highest in the main one. Barriers have no measured values. The nearest checks against measurements follow, for r²SCAN+rVV10. The steepest slope of a uniform reversal's energy against its polarisation, in stress-free cells, against alloy films' coercive fields: 4.0 times as large on 9 values (mark 50%). This missed our marks. In clamped AlScN it's 6 times. Films switch by nuclei and moving walls. That slope's relative changes, against those of coercive fields: the changes are 39% off; 12 of 14 go the right way. This met our marks."], "members": [{"member": "-3%", "r²SCAN+rVV10": 75.6, "r²SCAN": 73.1, "PBEsol": 72.5, "LDA": 74.9, "HSE06": 73.2}, {"member": "-2%", "r²SCAN+rVV10": 65.9, "r²SCAN": 61.3, "PBEsol": 64.0, "LDA": 67.0, "HSE06": 60.2}, {"member": "-1%", "r²SCAN+rVV10": 64.9, "r²SCAN": 61.6, "PBEsol": 61.7, "LDA": 64.4, "HSE06": 60.5}, {"member": "0%", "r²SCAN+rVV10": 62.8, "r²SCAN": 60.0, "PBEsol": 59.5, "LDA": 62.1, "HSE06": 59.0}, {"member": "1%", "r²SCAN+rVV10": 60.4, "r²SCAN": 57.0, "PBEsol": 58.1, "LDA": 61.2, "HSE06": 56.9}, {"member": "2%", "r²SCAN+rVV10": 53.2, "r²SCAN": 51.4, "PBEsol": 50.7, "LDA": 51.9, "HSE06": 51.0}, {"member": "3%", "note": "Its own record lists a doubt. In PBEsol and LDA no saddle was found near the free path's top, so it has no value there.", "r²SCAN+rVV10": 47.1, "r²SCAN": 46.7, "HSE06": 46.4}], "agreement": {"margin": 2.0, "all methods": {"on_each_member's_sign": {"agree": 7, "disagree": 0}, "on_each_pair's_order": {"agree": 17, "disagree": 0, "too_close_to_tell": 4}}, "r²SCAN against r²SCAN+rVV10": {"on_each_member's_sign": {"agree": 7, "disagree": 0}, "on_each_pair's_order": {"agree": 18, "disagree": 0, "too_close_to_tell": 3}, "mean_difference": -2.69, "mean_absolute_difference_as_percent_of_the_mean_size": 4.4, "mean_absolute_difference_in_changes_between_members_as_percent_of_their_mean_size": 14.4}, "HSE06 against r²SCAN+rVV10": {"on_each_member's_sign": {"agree": 7, "disagree": 0}, "on_each_pair's_order": {"agree": 18, "disagree": 0, "too_close_to_tell": 3}, "mean_difference": -3.24, "mean_absolute_difference_as_percent_of_the_mean_size": 5.3, "mean_absolute_difference_in_changes_between_members_as_percent_of_their_mean_size": 18.0}, "PBEsol against r²SCAN+rVV10": {"on_each_member's_sign": {"agree": 6, "disagree": 0}, "on_each_pair's_order": {"agree": 13, "disagree": 0, "too_close_to_tell": 2}, "mean_difference": -2.72, "mean_absolute_difference_as_percent_of_the_mean_size": 4.3, "mean_absolute_difference_in_changes_between_members_as_percent_of_their_mean_size": 7.9}, "LDA against r²SCAN+rVV10": {"on_each_member's_sign": {"agree": 6, "disagree": 0}, "on_each_pair's_order": {"agree": 13, "disagree": 0, "too_close_to_tell": 2}, "mean_difference": -0.217, "mean_absolute_difference_as_percent_of_the_mean_size": 1.3, "mean_absolute_difference_in_changes_between_members_as_percent_of_their_mean_size": 12.8}}}, {"quantity": "the polarisation that reverses by the layered hexagonal structure, in μC/cm²", "methods_and_checks": ["DFT, from structures that the learned potential PET-MAD proposed. Each semilocal functional has its own relaxations, and any other method is a single point on those of r²SCAN+rVV10. A film is a bulk cell, strained from its own composition's stress-free wurtzite phase. The nearest checks against measurements follow, for r²SCAN+rVV10. The polarisation, against the remanent one of AlScN, AlBN, AlYN, AlGdN, GaScN and ZnMgO films: 7% off on 15 values (mark 10%); the changes are 37% off; 6 of 6 go the right way. This met our marks."], "members": [{"member": "-3%", "r²SCAN+rVV10": 138.4, "r²SCAN": 138.0, "PBEsol": 137.6, "LDA": 139.6}, {"member": "-2%", "r²SCAN+rVV10": 133.1, "r²SCAN": 132.9, "PBEsol": 132.2, "LDA": 133.9}, {"member": "-1%", "r²SCAN+rVV10": 127.8, "r²SCAN": 127.7, "PBEsol": 126.7, "LDA": 128.2}, {"member": "0%", "r²SCAN+rVV10": 122.3, "r²SCAN": 122.4, "PBEsol": 121.0, "LDA": 122.1}, {"member": "1%", "r²SCAN+rVV10": 116.5, "r²SCAN": 116.9, "PBEsol": 114.8, "LDA": 115.5}, {"member": "2%", "r²SCAN+rVV10": 110.1, "r²SCAN": 110.9, "PBEsol": 107.7, "LDA": 107.6}, {"member": "3%", "r²SCAN+rVV10": 102.1, "r²SCAN": 103.7, "PBEsol": 97.9, "LDA": 95.8}], "agreement": {"margin": 0.3, "all methods": {"on_each_member's_sign": {"agree": 7, "disagree": 0}, "on_each_pair's_order": {"agree": 21, "disagree": 0}}, "r²SCAN against r²SCAN+rVV10": {"on_each_member's_sign": {"agree": 7, "disagree": 0}, "on_each_pair's_order": {"agree": 21, "disagree": 0}, "mean_difference": 0.314, "mean_absolute_difference_as_percent_of_the_mean_size": 0.4, "mean_absolute_difference_in_changes_between_members_as_percent_of_their_mean_size": 5.1}, "PBEsol against r²SCAN+rVV10": {"on_each_member's_sign": {"agree": 7, "disagree": 0}, "on_each_pair's_order": {"agree": 21, "disagree": 0}, "mean_difference": -1.77, "mean_absolute_difference_as_percent_of_the_mean_size": 1.5, "mean_absolute_difference_in_changes_between_members_as_percent_of_their_mean_size": 8.3}, "LDA against r²SCAN+rVV10": {"on_each_member's_sign": {"agree": 7, "disagree": 0}, "on_each_pair's_order": {"agree": 21, "disagree": 0}, "mean_difference": -1.09, "mean_absolute_difference_as_percent_of_the_mean_size": 1.5, "mean_absolute_difference_in_changes_between_members_as_percent_of_their_mean_size": 18.4}}}]}